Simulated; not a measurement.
{"step": "(CH3)2NNH2* → CH3N(CH2)NH2* + H*", "covered_by": "O*, 10 in the cell, or 9.8 a nm²", "face": "Ru(0001)", "about": "Part of a network of reactions for the thermal atomic layer deposition of Ru on itself. The slab was cut from the crystal at rev-vdW-DF2's lattice (a = 2.711, c = 4.276 Å), and is 6.4 Å thick, with its lowest 50% of atoms held. In rev-vdW-DF2's tests of this slab with Cl, CO and an adatom, a finer k-mesh than the energies' moved an energy of adsorption by up to 0.01 eV (0.5%), a wider cell (where the site was the same) by 0.01 eV (0.6%), and more held layers by 0.07 eV (3.3%), where the percentages are of those energies' mean size.", "method": "Plane-wave PAW DFT in our DFT code. rev-vdW-DF2 made the structures and vibrations, from starts that learned potentials proposed, and r²SCAN+rVV10, optB88-vdW and RPBE are single points on those structures. optB88-vdW is close kin to rev-vdW-DF2, so their agreement shows little. RPBE has no dispersion, so it binds large fragments too weakly, to the slab and to each other. A star marks what is adsorbed. Energies are electronic, with no zero-point energy unless they say so. PET-MAD ran with D3 dispersion. The slab is Ru64, with its lowest 32 atoms held, in a cell of 1.02 nm² by 25 Å, with a dipole correction. Its k-mesh is 2×2 shifted for structures and 3×3 shifted for energies, which are extrapolated from a Gaussian smearing of 0.2 eV. Each energy had a search for lower electronic states. rev-vdW-DF2's also tested for a magnet, and the other methods have spin only where it found one. In a bond or a structure the slab's atoms are marked (s) and the layer's (l), and z is from the slab's highest atom under the layer alone. Atoms count as bonded within 1.22 times the sum of their covalent radii plus 0.1 Å, and hollows of different stacking aren't told apart. Wavenumbers are with the slab held still, so by the reduced mass the stretch of a bond to one of its atoms is too low, by up to about half where that atom is much the lighter. The layer is held still too, so the stretch of a heavy atom's bond to one of its light atoms can be several times too low. The layer's copies are spectators, and whatever the equation names is added to them. Every structure has that same count, which stay whole on the slab but are arranged anew, and its energy is taken against the layer alone, as its own search arranged it, which needn't be the lowest way. What is added can squeeze the spectators into the rest of a small cell, which can cost more than on a wide face at this coverage. Only a metal atom that is added, bare or in a complex, may bond to spectators, and not if one of its ligands is their like. Any other bond to one counts as another species, and so as another step. Whether such a layer would form, or last at a process's temperature, isn't tested here. Each reactant and product is at its lowest found, in a cell of its own with the whole layer.", "the_layer_alone_in_rev-vdW-DF2": {"copies_by_their_bonds": {"O to 3 Ru": 10}}, "search": "The learned potential PET-MAD began 18 scans and 40 guesses with the bonds half made, tried tops in 64 further arrangements of the spectators, and refined the lowest. DFT tried 2 of its lowest paths, and a lower one may exist. Moves between sites, of the spectators too, are taken to be faster than the step.", "known_errors": ["Against 15 barriers of small molecules on Ru, Rh, Ir and NiAl, derived from measurements (three are those of functionals that match molecular beams, one of them RPBE), the mean absolute error was 0.41 eV (46% of the mean size) in rev-vdW-DF2, 0.50 (55%) in r²SCAN+rVV10, 0.35 (39%) in optB88-vdW and 0.16 (18%) in RPBE. On average rev-vdW-DF2 put the 7 from the gas 0.56 eV (77%) too low, the 5 splittings on the surface 0.29 eV (31%) too low and the 3 recombinations 0.28 eV (22%) too high. In rev-vdW-DF2, 29 differences between them of over 0.2 eV (0.87 on average) were 58% off, and 86% had the right sign. So rev-vdW-DF2 missed our pass mark (0.2 eV and 25%, with differences under 50% off and 85% right in sign). RPBE met it. Trends between faces are barely tested. No measured case had a halogen, a precursor or a large ligand, or was on Mo or a silicide.", "That check is of clean faces. Among spectators only two values were checked, water's binding among O on Ru and CO's barrier to burning among O on Rh (with 0.44 of a layer, against the measured 0.5), and the mean absolute error was 0.18 eV (20% of the mean size) in rev-vdW-DF2, 0.33 (37%) in r²SCAN+rVV10, 0.18 (21%) in optB88-vdW and 0.27 (30%) in RPBE. These are too few for a pass.", "A lower arrangement may exist. A fragment that is no step's reactant has seldom had such a start.", "Of 161 random states and tops on covered faces, a search twice as long from another seed found one lower by over 0.1 eV for 29 (18%), by 1.12 eV at most, and only a higher one for 25. It found one for 1 of the 2 that had none.", "In 14 random cases with no spin in the narrower cells, VASP's r²SCAN+rVV10 gave the saddles' heights over their two ends within 0.008 eV of this program's on average (1.0% of their mean size), and 0.04 eV at worst."], "outcome": "The top is a saddle that was converged on DFT's forces, with a negative curvature along its mode. DFT relaxations from its two sides gave the structures before and after it. Those could stop at 0.05 eV/Å, so either may be a shelf and no true minimum.", "top_above_the_reactants_eV": {"covered": {"rev-vdW-DF2": 1.12, "r²SCAN+rVV10": 1.23, "optB88-vdW": 1.17, "RPBE": 1.1, "range": "0.13 eV, 11% of their mean size (0.11 eV without RPBE)"}, "clean": {"rev-vdW-DF2": 0.55, "r²SCAN+rVV10": 0.54, "optB88-vdW": 0.66, "RPBE": 0.7}}, "top_above_the_free_molecule_eV": {"covered": {"rev-vdW-DF2": -0.89, "r²SCAN+rVV10": -1.13, "optB88-vdW": -0.91, "RPBE": 0.64, "range": "1.77 eV, 198% of their mean size (0.24 eV without RPBE)", "signs": "differ, but only by RPBE's"}, "clean": {"rev-vdW-DF2": -1.26, "r²SCAN+rVV10": -1.52, "optB88-vdW": -1.15, "RPBE": 0.21}}, "rise_of_the_top_from_the_clean_face_eV": {"rev-vdW-DF2": 0.37, "r²SCAN+rVV10": 0.39, "optB88-vdW": 0.24, "RPBE": 0.43, "range": "0.19 eV, 53% of their mean size (0.15 eV without RPBE)", "signs": "agree"}, "rates": {"about": "By transition-state theory, at kT/h over the highest in free energy of the top and the two sides, with no tunnelling, diffusion or count of equivalent paths. Where two fragments meet, a constant is per site, and is to be multiplied by both coverages. The adsorbate's atoms vibrate harmonically on a rigid slab, with imaginary modes and those under 50 cm⁻¹ raised to that, which understates the entropy of what is loosely bound. They leave out the layer's own vibrations and the entropy of its arrangements. The products apart have no energy here, so no rise to them is counted.", "°C": [200, 300, 400], "forward": {"rev-vdW-DF2_zero_point_change_to_the_top_eV": -0.19, "rev-vdW-DF2_prefactor_over_the_top_at_300_°C_per_s": "1.7e+13", "log10_rate_constant_per_s": {"rev-vdW-DF2": [3.2, 5.0, 6.3], "r²SCAN+rVV10": [2.0, 4.1, 5.5], "optB88-vdW": [2.7, 4.6, 6.0], "RPBE": [3.4, 5.2, 6.5], "range": [1.4, 1.1, 1.0], "range_without_RPBE": [1.2, 0.9, 0.8]}}, "from_the_gas": {"about": "Of an ideal gas that is trapped at every collision, and then either leaves or takes this step, on 15 sites a nm². It assumes a free way to where the path begins, which may be a ready hole in the layer, so the real chance may be orders of magnitude lower.", "collisions_per_site_and_s_at_10_Pa": [10000.0, 9500.0, 8700.0], "log10_chance_per_collision_if_the_way_in_is_free": {"rev-vdW-DF2": [0.0, 0.0, 0.0], "r²SCAN+rVV10": [0.0, 0.0, 0.0], "optB88-vdW": [0.0, 0.0, 0.0], "RPBE": [-11.3, -10.1, -9.3], "range": [11.3, 10.1, 9.3], "range_without_RPBE": [0.0, 0.0, 0.0]}}}, "in_rev-vdW-DF2": {"apart": {"(CH3)2NNH2*": "N to 1 Ru (×2)", "H*": "H to 3 Ru"}, "along_the_path": {"before": {"eV_against_the_top_on_the_structures_mesh": -0.93, "parting_C6–H7_Å": 1.1, "bonded": "N to 1 Ru"}, "top": {"eV_against_the_top_on_the_structures_mesh": 0.0, "parting_C6–H7_Å": 1.92, "bonded": "H to 2 Ru; N to 1 Ru"}, "after": {"eV_against_the_top_on_the_structures_mesh": -0.06, "parting_C6–H7_Å": 2.39, "bonded": "H to 3 Ru; N to 1 Ru"}}, "at_the_top": {"bonds_to_the_slab_Å": {"H7–Ru(s)": [1.74, 1.94], "N10–Ru(s)": [2.31]}, "own_bonds_Å": {"C1–N5": 1.46, "N5–C6": 1.32, "N5–N10": 1.41}, "bader_charge_e": 0.58, "bader_charges_e": {"C1": 0.32, "N5": -0.81, "C6": 0.51, "N10": -0.67}, "work_function_eV": {"the_layer_alone": 6.38, "with_it": 4.13}, "wavenumbers_cm-1": "226i 83 115 132 156 199 237 251 437 438 473 614 654 771 839 928 978 1065 1100 1122 1175 1307 1351 1404 1415 1424 1442 1544 1587 2950 3022 3039 3078 3159 3183 3295", "to_the_nearest_spectators_Å": ["H11–O(l) 1.96", "H8–O(l) 2.09", "H12–O(l) 2.12"], "structure_Å": "C1 0.00 0.00 3.57; H2 0.11 0.64 4.46; H3 -0.48 -0.95 3.83; H4 -0.61 0.51 2.81; N5 1.33 -0.28 3.03; C6 1.94 -1.44 3.07; H7 1.71 -1.82 1.20; H8 3.00 -1.49 2.81; H9 1.44 -2.25 3.60; N10 1.85 0.70 2.16; H11 2.88 0.79 2.27; H12 1.43 1.62 2.37; Ru(s) 0.25 -2.03 -0.05; Ru(s) 2.89 -2.03 -0.06; Ru(s) 1.55 0.35 -0.11; O(l) 4.26 1.85 1.36; O(l) 4.22 -1.17 1.14; O(l) 1.66 3.36 1.18"}}, "doubts": ["The barrier to getting through the layer from the gas has no estimate here, and may be what limits this step."], "run_times": ["a search for a fragment's layers with the learned potential PET-MAD (82 atoms): 707 s on 16 vCPUs (AMD EPYC).", "anneals by molecular dynamics, and relaxations with a learned potential, and not DFT (74 atoms): 107 s on one shared H100.", "relaxations with a learned potential, and not DFT (74 atoms): 1 s on one shared H100.", "rev-vdW-DF2 relaxation of a slab in our DFT code, 4 runs (74 atoms): 36 to 42 s each on 16 vCPUs (AMD EPYC).", "rev-vdW-DF2 single point on a slab in our DFT code, with a search for lower electronic states, 4 runs (74 to 86 atoms): 19 to 474 s each on 16 vCPUs (AMD EPYC, Intel Xeon).", "a search for a fragment's poses with the learned potential PET-MAD (76 atoms): 376 s on 16 vCPUs (AMD EPYC).", "a search for a step's saddles with the learned potential PET-MAD, 2 runs (76 to 86 atoms): 800 to 812 s each on 16 vCPUs (AMD EPYC, Intel Xeon).", "a search for a fragment's poses among spectators with the learned potential PET-MAD (86 atoms): 401 s on 16 vCPUs (Intel Xeon).", "rev-vdW-DF2 search for a saddle and its ends in our DFT code, with the learned potential PET-MAD choosing the steps (86 atoms): 570 s on 16 vCPUs (AMD EPYC).", "r²SCAN+rVV10 single point on a slab in our DFT code, with a search for lower electronic states, 2 runs (74 to 86 atoms): 116 to 150 s each on 16 vCPUs (AMD EPYC).", "optB88-vdW single point on a slab in our DFT code, with a search for lower electronic states, 2 runs (74 to 86 atoms): 38 to 113 s each on 16 vCPUs (AMD EPYC, Intel Xeon).", "RPBE single point on a slab in our DFT code, with a search for lower electronic states, 2 runs (74 to 86 atoms): 33 to 66 s each on 16 vCPUs (AMD EPYC, Intel Xeon).", "rev-vdW-DF2 force constants of an adsorbate by finite differences in our DFT code, 2 runs (86 atoms): 644 to 1,019 s each on 16 vCPUs (AMD EPYC, Intel Xeon)."]}